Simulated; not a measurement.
{"formula": "IrSe2", "space_group": "Pnma", "property": "relaxed structure and ground state", "method": {"name": "AM05", "program": "VASP 6.6.1", "in_general": "The crystal is relaxed with density functional theory in VASP, a plane-wave PAW code, using AM05, a GGA functional, with spin. DFT starts from a learned potential's guess (PET-MAD or PET-OMat) where that lies near the starting structure, and from the starting structure too where the guess goes far. A few collinear magnetic orders are tried wherever a moment survives, and the relaxation keeps the starting symmetry unless such an order lowers it. All this is at 0 K, for perfectly ordered crystals, without zero-point energy, spin–orbit coupling, a Hubbard U or long-range dispersion forces. VASP gives the energies, forces and stresses, and our own optimiser moves the atoms and the cell, with the stress corrected for the finite cutoff."}, "values": {"volume_Å3_per_atom": 19.4, "density_g_per_cm3": 9.99, "formation_energy_eV_per_atom": -0.343, "band_gap_eV": 0.09, "least_direct_gap_eV": 0.52, "magnetic_order": "none"}, "structure": {"cell": {"a": 20.912, "b": 3.757, "c": 5.926}, "sites": [["Ir", "4c", 0.0768, 0.25, 0.0688], ["Ir", "4c", 0.3049, 0.25, 0.0594], ["Se", "4c", 0.122, 0.25, 0.4521], ["Se", "4c", 0.2612, 0.25, 0.6831], ["Se", "4c", 0.3615, 0.25, 0.4274], ["Se", "4c", 0.4905, 0.25, 0.7233]], "relaxed_in": "AM05", "starting_structure": "a measured one from the Crystallography Open Database", "before_relaxation": {"space_group": "Pnma", "cell": {"a": 20.94, "b": 3.74, "c": 5.93}, "sites": [["Ir", "4c", 0.076, 0.25, 0.073], ["Ir", "4c", 0.304, 0.25, 0.058], ["Se", "4c", 0.121, 0.25, 0.455], ["Se", "4c", 0.263, 0.25, 0.676], ["Se", "4c", 0.363, 0.25, 0.426], ["Se", "4c", 0.493, 0.25, 0.73]]}}, "measured": ["Measured at an unlisted temperature: a = 20.940 Å, b = 3.740 Å and c = 5.930 Å (Wyckoff, Crystal Structures, volume 1, 1963; COD 9009096). The relaxed volume is 0.2% larger. In the measured cell, the relaxed fractional coordinates put every atom within 0.07 Å of its measured place."], "notes_on_the_results": {"notes": ["Relaxed IrSe₂: space group Pnma, 24 atoms in the primitive cell, 19.40 Å³ per atom, 9.99 g/cm³", "Neighbours: Ir1 has 6 Se at 2.43 to 2.52 Å [IrSe₆ octahedron, angles 81 to 101°]. Ir2 has 6 Se at 2.41 to 2.50 Å [IrSe₆ octahedron, angles 81 to 100°]. Se1 has 3 Ir (1 at 2.46 and 2 at 2.50 Å). Se2 has 3 Ir (1 at 2.41 and 2 at 2.45 Å) and 1 Se at 2.59 Å. Se3 has 3 Ir (2 at 2.43 and 1 at 2.48 Å) and 1 Se at 2.59 Å. Se4 has 3 Ir (1 at 2.50 and 2 at 2.52 Å). The shortest Ir–Ir distance is 3.76 Å.", "Formation energy: −0.343 eV per atom, from fcc Ir (space group Fm-3m) and trigonal Se (space group P3_121).", "Magnetism: no moments survive from a start with parallel spins.", "Band gap (AM05): 0.09 eV, indirect, from a point near k = (0.08, 0.15, 0.02) to the zone-boundary point k = (0, 0.5, 0.5). The least direct gap is 0.52 eV, at a point near k = (0.34, 0.2, 0.01). Here k is in the reciprocal axes of the conventional cell."]}, "run_times": {"this_calculation": ["VASP, AM05 single point, 4 runs (24 atoms): from 83 s (48 k-points) to 25 min (15 k-points, spin-polarised, light settings) on 32 vCPUs (AMD EPYC), summing to 31 min.", "The learned potential PET-OMat, finite-difference Hessian to precondition DFT's relaxation (24 atoms): 9 s on 4 vCPUs (Intel Xeon).", "VASP, AM05 relaxation (24 atoms, 24 k-points, 4 steps): 5.1 min on 32 vCPUs (AMD EPYC).", "VASP, AM05 single point with band energies (24 atoms, 96 k-points, bands at 133 k-points): 5.9 min on 32 vCPUs (AMD EPYC).", "Together these used 22 vCPU-hours."]}}